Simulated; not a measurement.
{"formula": "CaMn6SiO12", "space_group": "I4_1/acd", "property": "relaxed structure and formation energy", "method": {"name": "r²SCAN+U (U = 1.7 eV on Mn)", "program": "dft", "known_error": "On oxides and halides with a U in our tests, it missed measured formation enthalpies by 0.03 eV per atom and volumes by 1% on average. Its competing phases and elements may have used any of our builds. Put on one zero, their energies agreed within 0.13 meV per atom in nine of ten, but about one magnetic run in fifty ended in another state."}, "notes": ["A learned potential took the relaxation's first steps, and DFT finished it. No distortion of lower symmetry was looked for, except any that an order of spins or orbitals brings, so the crystal may be unstable against one.", "The hull is built from a list of measured and predicted phases of these elements, in the same method. Most of those were relaxed by a learned potential and then loosely by DFT, which in a few left the potential's cell as it was.", "The energies of the metals with a U, and of O₂, F₂ and Cl₂, each have a shift that is fitted to measured formation enthalpies.", "A label such as Mn1 counts that element's sites, in the structure's order.", "The formation energy is relative to fcc Ca, Mn's fitted energy, diamond Si and O₂'s fitted energy.", "Our list of phases has no other structure of this formula, so none was compared.", "In our tests on oxides, the gap in r²SCAN with a U missed measured ones by 0.5 eV on average, and was about as often too wide as too narrow.", "r²SCAN+U can choose the wrong magnetic order, or give one to a crystal that really has none."], "caution": "Some of these results are doubtful; see the notes after them.", "structure": {"origin_choice": 2, "cell": {"a": 9.495, "c": 18.913}, "sites": [["Ca", "8b", 0, 0.25, 0.125], ["Mn", "16c", 0, 0, 0], ["Mn", "16e", 0.0282, 0, 0.25], ["Mn", "16f", 0.2373, 0.4873, 0.125], ["Si", "8a", 0, 0.25, 0.375], ["O", "32g", 0.0818, 0.1376, 0.9247], ["O", "32g", 0.1161, 0.0958, 0.698], ["O", "32g", 0.1416, 0.0798, 0.0566]], "relaxed_in": "r²SCAN+U (U = 1.7 eV on Mn)", "before_relaxation": {"source": "a measured one from the Crystallography Open Database", "space_group": "I4_1/acd", "origin_choice": 2, "cell": {"a": 9.45, "c": 18.84}, "sites": [["Ca", "8b", 0, 0.25, 0.125], ["Mn", "16c", 0, 0, 0], ["Mn", "16e", 0.033, 0, 0.25], ["Mn", "16f", 0.237, 0.487, 0.125], ["Si", "8a", 0, 0.25, 0.375], ["O", "32g", 0.076, 0.138, 0.929], ["O", "32g", 0.117, 0.092, 0.7], ["O", "32g", 0.145, 0.077, 0.052]]}}, "values": {"formation_energy_eV_per_atom": -2.376, "energy_above_hull_meV_per_atom": 0, "band_gap_eV": 0.79, "gap_is_direct": false, "least_direct_gap_eV": 0.91, "density_g_per_cm3": 4.59, "volume_Å3_per_atom": 10.66, "magnetic_order": "ferromagnetic", "kind_of_order_is_decided_in_this_method": true, "net_moment_μB_per_formula_unit": 24.0, "dimensions_of_bonding": 3, "is_polar": false, "nearest_neighbours_Å": {"Si–O": 1.62, "Mn–O": 1.88, "Ca–O": 2.29}, "neighbours": {"Ca": "8 O (4 at 2.29 and 4 at 2.47 Å) [distorted CaO₈ cube]", "Mn1": "6 O (2 at 1.88, 2 at 2.08 and 2 at 2.17 Å) [MnO₆ octahedron, uneven bonds, angles 79 to 101°]", "Mn2 and Mn3": "6 O (4 at 1.92 to 2.01 and 2 at 2.26 to 2.28 Å)", "Si": "4 O at 1.62 Å [SiO₄ tetrahedron]", "O1": "1 Si at 1.62 Å and 3 Mn (1 at 2.08, 1 at 2.26 and 1 at 2.28 Å)", "O2": "3 Mn (1 at 1.92, 1 at 1.96 and 1 at 2.17 Å) and 1 Ca at 2.29 Å", "O3": "3 Mn (1 at 1.88, 1 at 1.94 and 1 at 2.01 Å) and 1 Ca at 2.47 Å"}, "shortest_distances_of_other_pairs_Å": {"Mn–Mn": 3.17, "Ca–Mn": 3.19, "Mn–Si": 3.35}, "lowest_mixture_of_other_formulas": [{"formula": "Mn7SiO12", "space_group": "I4_1/acd", "share_of_atoms": 0.692, "formation_energy_eV_per_atom": -2.225}, {"formula": "Ca2Mn3O8", "space_group": "C2/m", "share_of_atoms": 0.15, "formation_energy_eV_per_atom": -2.432, "structure_is_from": "the Materials Project"}, {"formula": "CaMn2O4", "space_group": "Pbcm", "share_of_atoms": 0.081, "formation_energy_eV_per_atom": -2.469}, {"formula": "CaSiO3", "space_group": "P-1", "share_of_atoms": 0.077, "formation_energy_eV_per_atom": -3.365, "structure_is_from": "the Materials Project"}], "energy_above_that_mixture_meV_per_atom": -12}, "measured": ["Measured at an unlisted temperature: a = 9.450 Å and c = 18.840 Å (Comptes Rendus Hebdomadaires des Seances de l'Academie des Sciences, Serie C, Sciences Chimiques 262, 1671, 1966; COD 1541734). The relaxed volume is 1.4% larger. In the measured cell, the relaxed fractional coordinates put every atom within 0.10 Å of its measured place.", "Measured: density 4.65 g/cm³ (neltnerite, X-ray cell).", "Measured: volume 10.52 Å³/atom (diffraction)."], "notes_on_the_results": {"notes": ["Through its 8 O, Ca shares edges with 12 Mn. Through its 6 O, each Mn shares edges with 2 Ca and 4 Mn, and corners with 4 Mn (Mn–O–Mn 120 to 128°) and 2 Si. Through its 4 O, Si shares corners with 12 Mn.", "The relaxed crystal is itself among the listed phases, one from the Materials Project, and the Materials Project or the COD lists a sample in its space group.", "The gap depends on the magnetic order: on the k-points of the final runs in r²SCAN+U, an order with opposed spins at +19.2 meV per Mn has a gap about 0.4 eV wider than the given order's.", "Occupations of the d shells' natural orbitals, out of 1 for each spin, with U = 1.7 eV on Mn: Mn1, majority 0.99 × 3, 0.98, 0.48 and minority 0.23, 0.14, 0.09, 0.06, 0.03; Mn2, majority 0.99 × 3, 0.98, 0.51 and minority 0.23, 0.12, 0.09, 0.06, 0.05; Mn3, majority 0.99 × 3, 0.98, 0.50 and minority 0.23, 0.13, 0.09, 0.05 × 2.", "The electrons with a U may settle in several states, and this is the lowest that a search found in this cell.", "The band gap is indirect, from Γ to a point near k = (0.43, 0.43, 0). Both edges of the gap belong to the majority spin. The least direct gap within one spin lies at the zone-boundary point k = (0, 0, 1). Here k is in the reciprocal axes of the conventional cell."]}, "run_times": {"relaxation_and_ground_state": ["The learned potential PET-OMat, first guess at the structure, which DFT may not use (80 atoms): 12 s on 4 vCPUs (AMD EPYC).", "r²SCAN+U single point, 6 runs (80 atoms, spin-polarised): from 47 s (9 k-points, light settings) to 3.9 min (64 k-points) on 4 vCPUs, summing to 13 min.", "r²SCAN+U single point, 3 runs (spin-polarised): from 93 s (80 atoms, 4×4×4 k-mesh) to 9.2 min (160 atoms, 32 k-points) on 16 vCPUs, summing to 14 min.", "r²SCAN+U search for the lowest filling of the orbitals (80 atoms, 9 k-points, spin-polarised, light settings): 46 s on 16 vCPUs (AMD EPYC).", "r²SCAN+U search for the lowest filling of the orbitals (80 atoms, 9 k-points, spin-polarised, light settings): 2.7 min on 4 vCPUs (Intel Xeon Platinum 8488C).", "r²SCAN+U relaxation, 3 runs (spin-polarised, 6 steps): from 93 s (80 atoms, 3×3×3 k-mesh) to 6.2 min (160 atoms, 8 k-points) on 16 vCPUs (AMD EPYC), summing to 10 min.", "r²SCAN+U single point, 14 runs (spin-polarised, light settings): from 23 s (80 atoms, 3×3×3 k-mesh) to 2.4 min (160 atoms, 16 k-points) on 16 vCPUs (AMD EPYC), summing to 14 min.", "r²SCAN+U single point with band energies, 3 runs (80 atoms, 64 k-points, spin-polarised): from 1.9 min (bands at 28 k-points) to 2.4 min (bands at 17 k-points) on 16 vCPUs, summing to 6.5 min.", "Together these used 13 vCPU-hours."]}}